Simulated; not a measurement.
{"formula": "BN", "space_group": "F-43m", "property": "a dopant's or impurity's charge states, levels and formation energy", "of": {"defect": "Er on B's site"}, "series": ["Guests on B's site in BN (F-43m)", "Er on B's site in different crystals"], "results": {"r²SCAN": {"method": {"name": "r²SCAN supercell at one k-point, searched from several starting structures in PBEsol, corrected for its size, and set against HSE06's band edges, with the energies of the states that are stable or nearly so from a larger supercell of 280 atoms, with the 4f electrons of Er held in the core, as many as Er³⁺ has", "program": "VASP 6.6.1 for the supercells and the alignment of the band edges, and our DFT code for the host's permittivities, gap in HSE06 and competing phases, with our own scripts for the search, the relaxations and the size correction", "known_error": "As it's run here, against 16 measured levels of s and p elements on a site (12 in Si or Ge), this method was 0.09 eV off on average, or 7% of the gap (34% at worst), where guessing mid-gap is 31% off. That passed our mark. It gave no value for 2 more. The tests of the method as it's run here weren't blind: the calculation, and our rules for which values count, were refined after results on those cases had been seen, though nothing was fitted to them. Any level at which the 4f shell of Er gains or loses an electron is missing, and so is any charge that needs one. Localised holes have come out as much as 0.8 eV too deep, which for Zn in Ga₂O₃ was 108% of the measured depth. Formation energies were checked only for 8 interstitial 3d metals in Si, and were 0.43 eV (16%) from measured ones on average, and mostly too low.", "formation_energies": "They are VASP's, all raised by 0.20 eV, which is our DFT code's difference from it on single points at a charge of 0, each with its own elements. That is because VASP's PAW files here are lighter."}, "values": {"host_band_gap_in_HSE06_eV": 5.79, "stable_charges": [1, 0], "transition_levels": [{"charges": "+1/0", "rests_on": "the carrier's orbital in the distorted cell without it, which avoids self-interaction", "above_valence_band_eV": 0.59, "below_conduction_band_eV": 5.2, "kind": "hole localised at the defect"}], "formation_energy_with_fermi_level_at_valence_band_top_eV": {"+2": 8.85, "+1": 8.78, "0": 9.37}, "formation_energy_with_fermi_level_in_mid_gap_eV": 9.37, "growth_for_these_energies": {"chemical_potentials_from_elements_at_0_K_eV": {"Er": 0.0, "B": 0.0}}, "unpaired_electrons_outside_4f_shells": {"+1": 1, "0": 0}, "capture_of_a_carrier": {"charge_before": 1, "captures": "electron", "zero_phonon_line_eV": 5.19, "relaxation_energy_eV": 0.63, "mean_phonon_energy_meV": 115, "huang_rhys_factor": null, "classical_barrier_to_nonradiative_capture_eV": 8.22, "emission_peak_if_radiative_eV": 4.56, "emission_width_at_300_K_eV": 0.64}}, "bader_charges": {"method": "Bader's partition of r²SCAN's density in our DFT code, on VASP's structures and spins, in units of e. They are usually much smaller than formal charges.", "by_the_cell's_charge": {"0": {"guest": 1.79, "atom_that_it_replaces": 2.26, "nearest_neighbours": [{"element": "N", "count": 4, "mean_charge": -2.19, "in_the_perfect_crystal": -2.26}]}}}, "second_code": {"method": "Our DFT code repeated the stable states in r²SCAN as single points on VASP's structures and spins, with its own PAW files and its own energies of the elements. It then searched each for a lower electronic state, with the spin free and the atoms held. The structures, the band edges, any change in a larger supercell and any hydrogen-like estimate are taken from the first calculation, so those aren't checked. For a localised carrier only the closed shell at its structure was repeated, since its energy is taken from that.", "levels_above_valence_band": {"(+1/0)": {"VASP_eV": 0.59, "dft_eV": 0.53, "difference_as_percent_of_the_gap": -1.2}}, "formation_energy_from_the_elements_in_mid_gap": {"VASP_eV": 9.17, "dft_eV": 9.37, "difference_as_percent": 2.2}, "search_by_charge": {"0": "It found no state more than 0.05 eV lower."}}}, "HSE06": {"method": {"name": "HSE06 supercell at one k-point, with the atoms relaxed from where r²SCAN left them after a search in PBEsol, and corrected for its size, with r²SCAN's changes of energy in a larger supercell of 280 atoms, with the 4f electrons of Er held in the core, as many as Er³⁺ has", "program": "Our DFT code, after the semilocal runs in VASP 6.6.1, with our own scripts for the search, the relaxations and the size correction", "known_error": "As it's run here, against 18 measured levels of s and p elements on a site (13 in Si or Ge), this method was 0.08 eV off on average, or 9% of the gap (36% at worst), and mostly too high, where guessing mid-gap is 32% off. That passed our mark. The tests of the method as it's run here weren't blind: the calculation, and our rules for which values count, were refined after results on those cases had been seen, though nothing was fitted to them. Any level at which the 4f shell of Er gains or loses an electron is missing, and so is any charge that needs one. It usually binds a localised hole less deeply than the study in r²SCAN does."}, "values": {"host_band_gap_eV": 5.79, "stable_charges": [1, 0], "transition_levels": [{"charges": "+1/0", "above_valence_band_eV": 0.24, "below_conduction_band_eV": 5.55}], "capture_of_a_carrier": {"charge_before": 1, "captures": "electron", "zero_phonon_line_eV": 5.55, "relaxation_energy_eV": 0.68, "mean_phonon_energy_meV": 96, "huang_rhys_factor": null, "classical_barrier_to_nonradiative_capture_eV": 8.77, "emission_peak_if_radiative_eV": 4.87, "emission_width_at_300_K_eV": 0.61}}}, "DD-RSH-CAM": {"method": {"name": "DD-RSH-CAM supercell at one k-point, with the atoms relaxed from where r²SCAN left them after a search in PBEsol, and corrected for its size, with r²SCAN's changes of energy in a larger supercell of 280 atoms, with the 4f electrons of Er held in the core, as many as Er³⁺ has", "program": "Our DFT code, after the semilocal runs in VASP 6.6.1, with our own scripts for the search, the relaxations and the size correction", "known_error": "As it's run here, against 16 measured levels of s and p elements on a site (13 in Si or Ge), this method was 0.10 eV off on average, or 10% of the gap (42% at worst), and mostly too high, where guessing mid-gap is 31% off. That passed our mark. It gave no value for 2 more. The tests of the method as it's run here weren't blind: the calculation, and our rules for which values count, were refined after results on those cases had been seen, though nothing was fitted to them. Any level at which the 4f shell of Er gains or loses an electron is missing, and so is any charge that needs one. Localised holes have come out over 1 eV too deep, which for Li in MgO is over 150% of the measured depth."}, "values": {"host_band_gap_eV": 6.54, "stable_charges": [1, 0], "transition_levels": [{"charges": "+1/0", "above_valence_band_eV": 0.64, "below_conduction_band_eV": 5.9}], "capture_of_a_carrier": {"charge_before": 1, "captures": "electron", "zero_phonon_line_eV": 5.9, "relaxation_energy_eV": 0.75, "mean_phonon_energy_meV": 96, "huang_rhys_factor": null, "classical_barrier_to_nonradiative_capture_eV": 8.91, "emission_peak_if_radiative_eV": 5.15, "emission_width_at_300_K_eV": 0.64}}}}, "agreement": "The functionals r²SCAN, HSE06 and DD-RSH-CAM agree that this defect can turn positive (a donor level), and that it is stable at a charge of +1 and 0. A level counts here however deep it is, and needn't dope the crystal. The one level that can be compared is (+1/0): r²SCAN, HSE06 and DD-RSH-CAM put it 10%, 4% and 10% of the way up their gaps, and differ by 6% of the gap. These results aren't independent: the hybrids start from r²SCAN's structures and spins, or from each other's, and try no other charge, and r²SCAN takes HSE06's band edges.", "formation_energy_from_the_elements_in_mid_gap": {"about": "The guest comes from its element at 0 K, and any atom that it replaces returns to its own, so no compound limits their chemical potentials. The Fermi level is in the middle of HSE06's gap, and each method has its own lowest charge there. The elements have r²SCAN's structures and magnetic orders in each method, but for weak moments and moves worth under 0.05 eV, and any change that r²SCAN found in a larger supercell is added in each. Unless it's noted otherwise, the r²SCAN and rev-vdW-DF2 values are VASP's, shifted by our DFT code's difference from it on single points in r²SCAN. The HSE06 value comes from the same code and supercells as its levels, with no dispersion forces. The rev-vdW-DF2 value comes from single points in VASP on r²SCAN's structures and spins, at each charge within 0.5 eV of the lowest in r²SCAN. HSE06's and rev-vdW-DF2's formation energies haven't been checked against measurements. The shift of VASP's values is 0.20 eV upwards. The 4f electrons of Er are held in the core, in the metal too, which may move all these values alike by some tenths of an eV.", "r²SCAN": {"program": "VASP, shifted towards our DFT code", "charge": 0, "energy_eV": 9.37}, "HSE06": {"program": "our DFT code", "charge": 0, "energy_eV": 9.58, "by_charge_with_fermi_level_at_valence_band_top_eV": {"+1": 9.33, "0": 9.58}}, "rev-vdW-DF2": {"program": "VASP, shifted towards our DFT code", "charge": 0, "energy_eV": 9.5}, "agreement": {"on_the_sign": "they agree", "spread_eV": 0.21, "spread_as_percent_of_the_mean_size": 2}}, "explaining_quantities": {"about": "These are for the first supercell, and the charges that came out stable, except those whose energy is only an estimate. Each functional relaxes from the last one's structure, and stops once it's predicted to gain under 8 meV more (16 in r²SCAN, after its first step), so distances may be a few hundredths of an Å off its own minimum, or still the last one's. One k-point can split bonds that should be equal, by as much as 6% for a soft centre in a narrow gap, and so a splitting of that size doesn't show a real distortion. A guest's move off its site may be false too. Orbitals are Kohn–Sham ones at the supercell's one k-point, which misses the band edges, and count from that functional's own valence-band top with no correction for the cell's charge, so they aren't transition levels. The nearest atoms needn't all be bonded.", "host_band_edges_on_r²SCAN's_structure_with_the_mean_potentials_aligned": {"r²SCAN": {"valence_band_top_eV": 0.0, "conduction_band_bottom_eV": 4.98}, "HSE06": {"valence_band_top_eV": -0.7, "conduction_band_bottom_eV": 5.09}}, "host_static_permittivity_in_r²SCAN_principal_values": [6.9, 6.9, 6.9], "r²SCAN": {"moments_and_shares": "within VASP's atomic spheres", "nearest_atoms_of_the_replaced_atom_Å": {"N": [1.56, 1.56, 1.56, 1.56]}, "by_charge": {"+1": {"nearest_atoms_Å": {"N": [1.95, 1.96, 1.97, 1.98]}, "guest_off_its_site_Å": 0.16, "largest_move_of_a_host_atom_Å": 0.54, "percent_of_the_trapped_carrier_on_the_guest": 32}, "0": {"nearest_atoms_Å": {"N": [1.95, 1.95, 1.96, 1.97]}, "guest_off_its_site_Å": 0.03, "largest_move_of_a_host_atom_Å": 0.4, "the_cell's_moment_μB": 0, "highest_filled_orbital": {"eV": 0.29, "percent_on_the_guest": 29}, "lowest_empty_orbital": {"eV": 5.66, "percent_on_the_guest": 14}}}}, "HSE06": {"moments_and_shares": "Hirshfeld's and Voronoi's, in our DFT code", "nearest_atoms_of_the_replaced_atom_Å": {"N": [1.56, 1.56, 1.56, 1.56]}, "by_charge": {"+1": {"nearest_atoms_Å": {"N": [1.93, 1.94, 2.0, 2.0]}, "guest_off_its_site_Å": 0.23, "largest_move_of_a_host_atom_Å": 0.49, "the_cell's_moment_μB": 1, "moment_on_the_guest_μB": 0.1, "highest_filled_orbital": {"eV": -0.15, "percent_on_the_guest": 8}, "lowest_empty_orbital": {"eV": 1.29, "percent_on_the_guest": 10}}, "0": {"nearest_atoms_Å": {"N": [1.95, 1.95, 1.96, 1.97]}, "guest_off_its_site_Å": 0.03, "largest_move_of_a_host_atom_Å": 0.41, "the_cell's_moment_μB": 0, "highest_filled_orbital": {"eV": 0.2, "percent_on_the_guest": 8}, "lowest_empty_orbital": {"eV": 6.48, "percent_on_the_guest": 2}}}}, "DD-RSH-CAM": {"moments_and_shares": "Hirshfeld's and Voronoi's, in our DFT code", "nearest_atoms_of_the_replaced_atom_Å": {"N": [1.56, 1.56, 1.56, 1.56]}, "by_charge": {"+1": {"nearest_atoms_Å": {"N": [1.93, 1.94, 2.0, 2.0]}, "guest_off_its_site_Å": 0.24, "largest_move_of_a_host_atom_Å": 0.5, "the_cell's_moment_μB": 1, "moment_on_the_guest_μB": 0.09, "highest_filled_orbital": {"eV": -0.05, "percent_on_the_guest": 8}, "lowest_empty_orbital": {"eV": 2.2, "percent_on_the_guest": 11}}, "0": {"nearest_atoms_Å": {"N": [1.95, 1.95, 1.96, 1.97]}, "guest_off_its_site_Å": 0.03, "largest_move_of_a_host_atom_Å": 0.41, "the_cell's_moment_μB": 0, "highest_filled_orbital": {"eV": 0.16, "percent_on_the_guest": 8}, "lowest_empty_orbital": {"eV": 7.27, "percent_on_the_guest": 2}}}}}, "structure": {"host": {"relaxed_in": "r²SCAN", "relaxed_by": "our DFT code", "cell": {"a": 3.61}, "sites": [["B", "4a", 0, 0, 0], ["N", "4c", 0.25, 0.25, 0.25]], "starting_structure": "a measured one from the Crystallography Open Database"}, "defect_in_r²SCAN": {"supercell_vectors_Å": [[-7.219, 0.0, 7.219], [0.0, 7.219, 7.219], [-7.219, 7.219, 0.0]], "the_16_nearest_atoms_from_the_guest_by_charge_Å": {"+1": [["N", -1.22, -0.96, 1.17], ["N", 1.15, -1.05, -1.2], ["N", 1.01, 1.25, 1.13], ["N", -1.15, 1.23, -1.04], ["B", 1.83, -1.75, 0.02], ["B", -0.05, -1.75, -1.87], ["B", -0.12, -1.71, 1.91], ["B", -1.94, -1.71, 0.08], ["B", 1.78, 0.18, 1.89], ["B", 1.82, 0.14, -1.86], ["B", -1.92, 0.18, -1.81], ["B", 1.77, 2.0, 0.07], ["B", -0.1, 1.99, -1.81], ["B", -1.94, 0.12, 1.9], ["B", -0.05, 2.0, 1.89], ["B", -1.91, 1.99, 0.01]], "0": [["N", 1.14, 1.13, 1.1], ["N", -1.14, -1.14, 1.1], ["N", -1.12, 1.12, -1.16], ["N", 1.12, -1.12, -1.16], ["B", -1.86, -0.05, 1.83], ["B", 0.05, 1.86, 1.83], ["B", -0.04, -1.87, 1.83], ["B", 1.87, 0.04, 1.83], ["B", -1.85, 1.85, -0.07], ["B", -1.86, -1.86, 0.01], ["B", 1.86, 1.86, 0.01], ["B", 1.86, -1.86, -0.07], ["B", -1.85, 0.04, -1.89], ["B", -0.04, 1.85, -1.89], ["B", 1.86, -0.04, -1.89], ["B", 0.04, -1.86, -1.89]]}}}, "notes": {"on all the methods": ["Charges from +2 to −2 were calculated, in a supercell of 128 atoms whose images lie 10.2 Å apart. There, at one mean-value k-point, away from Γ, VASP relaxed 36 defect structures with PBEsol, and then, with r²SCAN, the best at each charge that the defect held. A relaxation stops, often at its first step in the second functional, once it is predicted to gain under 4 meV more in the first or 8 meV in the second (16 after its first step), and that gain is counted. One that runs out of steps may have up to 50 meV left. The size correction (after Kumagai and Oba) uses a static permittivity of 6.9. Of the structures in PBEsol, 20 began from random distortions, at charges of +2, +1 and 0. Where PBEsol left other forms near the best there, the lowest few were relaxed in r²SCAN too. That stage found no clearly lower state that is counted.", "The 4f electrons of Er are held in the core, so any band edge, level or trapping that they would bring is left out.", "An electron that might trap itself beside it wasn't sought.", "At a charge of 0 the larger supercell changed the energy by far more than is usual, so the two cells may have relaxed to different structures, and the energies and levels there are less sure.", "Only the nearest neighbours are listed, so longer bonds may be left out.", "Every value leaves out spin–orbit coupling, which in r²SCAN hardly changes the host's gap.", "The host was relaxed with its symmetry kept. On a coarser k-mesh that both codes took, VASP's gap with the supercell's PAW files differs from our DFT code's in HSE06 by −0.008 eV (−0.1%), and in DD-RSH-CAM by −0.005 eV (−0.1%).", "DD-RSH-CAM's share of exact exchange comes from the electronic permittivity in r²SCAN, and wasn't made self-consistent. Fitted to the screening in the random-phase approximation on r²SCAN's bands, its inverse range is 1.65 Å⁻¹.", "The search can still miss a lower structure. In 91 settled defects of a random sample, twelve further random starting structures at each charge that they held lowered the least energy at some Fermi level by over 0.1 eV in 11, in r²SCAN's first supercell. The median of those falls was 0.4 eV (17% of the gap), and the largest 1.9 eV. Counting unstable charges too, 27 of 424 states fell by over 0.1 eV. This record's values include no such further random structures.", "To scale any error here, 0.1 eV is 1.7% of this crystal's gap in HSE06. The tests and other runs of ours that the methods' notes cite mostly used earlier builds of the programs."], "on r²SCAN": ["Aligned by the mean electrostatic potential, HSE06's valence-band top lies 0.70 eV below r²SCAN's, and its conduction-band bottom 0.11 eV above r²SCAN's, whose gap is 4.98 eV with the supercell's settings. Unless it is said below, a deep level stays put while those edges move, so its depth changes by that edge's shift.", "With r²SCAN, VASP also relaxed the states that are stable or nearly so in a larger supercell, of 280 atoms whose images lie 13.0 Å apart, and corrected them likewise. That changed their energies by −0.23 eV at +1, −0.17 eV at +1 with the hole trapped, −0.35 eV at +1 with the hole trapped in another way and −0.54 eV at 0. One more state was run in that cell, but at a charge of +2, a carrier that was held in the first cell didn't stay localised there by our test, which can be too strict, so its energy is less sure. The results include those changes, while the structures are the first cell's. Any other charge takes the change of the nearest one that was repeated without a trapped carrier. Counting from the valence-band top, the first cell alone gave (+1/0) at 0.90 eV. A still larger cell might move (+1/0) and the formation energy by up to as much again, either way.", "At the level (+1/0) the hole is localised on and around one N (one with 3 B and 1 Er neighbours). Its energy is taken from the orbital that it empties, in the distorted cell with that orbital filled, since r²SCAN would spread it out, and moves with the valence-band top from r²SCAN to HSE06.", "At a charge of 0, it has 4 N at 1.96 Å, where B had 4 N at 1.56 Å. At a charge of +1 the defect has the localised hole. 37% of its orbital is on one N, with 32% on one Er nearby. The N's 3 bonds to B, of 1.50 Å, lengthen by 0.04 Å, and its bond to Er, of 1.97 Å, hardly changes.", "At a charge of +1 the defect can capture an electron from the conduction-band bottom, which frees 5.19 eV. The atoms then move, by 2.3 amu^½ Å in mass-weighted distance, and give 0.63 eV to phonons, so the emission peaks at 4.56 eV. That relaxation includes its change of −0.03 eV from the first supercell to the larger one in r²SCAN, since that cell changed the two charges' energies unequally. Of the first supercell's 0.66 eV, 0.17 eV is the correction for the cell's size, mostly for the ions' polarisation beyond it. The motion and its forces are only those within the cell. By the forces that set off that motion, the phonons' mean energy is 115 meV. That makes the band 0.63 eV wide at half its height in the cold, and 0.64 eV at 300 K. The two states' parabolas cross 8.2 eV up, which is the classical barrier to capture without light. Any error in HSE06's gap passes into these energies. Stiff modes rule the phonons' mean energy, and far softer ones the atoms' motion, so that Huang–Rhys factor can't be trusted. This isn't the light of a transition within Er's own d or f shells, which wasn't calculated. In our tests of an earlier version of this method in GaN, emission peaks were 0.15 to 0.9 eV too low, or 4 to 26% of its gap.", "The supercell's shape and volume were held, and the strain around this Er reaches its images, so the formation energies may be too high or too low.", "HSE06 often makes so wide a gap too narrow, by a few tenths of an eV or, in the widest, by over 2 eV, so levels may lie further from one edge or both than is given, and one just inside the true gap may be missed. The edges' error also passes into the formation energies of charged states, and of those with a shallow or localised carrier.", "The formation energies count from the elements at 0 K, and not from a real growth, since a compound that limits that is held out so that predictions can be checked on it. So they don't tell how readily the defect forms, and may be below zero."], "on HSE06": ["Our DFT code then relaxed the perfect cell and five of the defect's structures in HSE06, on the same lattice. The perfect cell's atoms hardly moved. The valence-band top is the perfect cell's highest level, moved by HSE06's step from its k-point to the true top, and the gap of 5.8 eV is HSE06's by our DFT code.", "At each structure's end our DFT code searched for a lower electronic state, with the net spin free. The atoms were held in that search, so it can miss a state that is lower only once they have moved. At a charge of +2 the state that counts is that search's, with opposed moments and no net spin, and lies 0.12 eV below the state with no net spin from which the search began, which is part of its gain on relaxing.", "With r²SCAN, VASP also relaxed the states that are stable or nearly so in a larger supercell, of 280 atoms whose images lie 13.0 Å apart, and corrected them likewise. That changed their energies by −0.35 eV at +1 and −0.54 eV at 0. One more state was run in that cell, but at a charge of +2, a carrier that was held in the first cell didn't stay localised there by our test, which can be too strict, so its energy is less sure. HSE06 wasn't run in that cell, and its energies at those charges are given the same changes. A still larger cell might move a level by up to as much again, either way. Any other charge takes the change of the nearest one that was repeated without a trapped carrier. Where its own hole is spread and not trapped, that state takes the change of the one without it.", "As the Fermi level rises through the gap, the defect's charge goes from +1 to 0. (+1/0) lies 0.24 eV above the valence-band top and 5.55 eV below the conduction-band bottom. No negative state was found to be stable in the gap.", "Counting from the valence-band top, the study from r²SCAN's energies, in the same gap, has (+1/0) at 0.60 eV. That study's energy at a charge of +1 isn't plain r²SCAN's, whose self-interaction tends to spread a carrier. The trapped hole's energy is taken from its orbital, as calculated in the same structure without that carrier.", "At a charge of 0, it has 4 N at 1.96 Å, where B had 4 N at 1.56 Å. At a charge of +1, with one unpaired electron and 52% of the atoms' spin on two N, it has 4 N at 1.93 to 2.00 Å, where B had 4 N at 1.56 Å.", "The defect's own relaxation in HSE06 gained 0.16 eV at +2, 0.01 eV at +1 and 0.01 eV at 0. With self-interaction taken out, the study in r²SCAN traps a hole 0.60 eV from the valence-band top, at a charge of +1. Methods can differ by half an eV or more on such a carrier, even on one structure.", "At a charge of +1 the defect can capture an electron from the conduction-band bottom, which frees 5.55 eV. The atoms then move, by 2.6 amu^½ Å in mass-weighted distance, and give 0.68 eV to phonons, so the emission peaks at 4.87 eV. Of that relaxation, 0.17 eV is the correction for the cell's size, mostly for the ions' polarisation beyond it. The motion and its forces are only those within the cell. By the forces that set off that motion, the phonons' mean energy is 96 meV. That makes the band 0.60 eV wide at half its height in the cold, and 0.61 eV at 300 K. The two states' parabolas cross 8.8 eV up, which is the classical barrier to capture without light. Any error in HSE06's gap passes into these energies. Stiff modes rule the phonons' mean energy, and far softer ones the atoms' motion, so that Huang–Rhys factor can't be trusted. This isn't the light of a transition within Er's own d or f shells, which wasn't calculated. This hybrid's light, as it's calculated here, wasn't checked against measurement.", "HSE06 often makes so wide a gap too narrow, by a few tenths of an eV or, in the widest, by over 2 eV, so levels may lie further from one edge or both than is given, and one just inside the true gap may be missed."], "on DD-RSH-CAM": ["Our DFT code then relaxed the perfect cell and five of the defect's structures in DD-RSH-CAM, on the same lattice. The perfect cell's atoms hardly moved. The valence-band top is the perfect cell's highest level, moved by DD-RSH-CAM's step from its k-point to the true top, and the gap of 6.5 eV is DD-RSH-CAM's by our DFT code. DD-RSH-CAM's share of exact exchange falls from 100% at short range to 22% at long range, which is the inverse of the crystal's electronic permittivity, and is half way between at 0.3 Å.", "At each structure's end our DFT code searched for a lower electronic state, with the net spin free. The atoms were held in that search, so it can miss a state that is lower only once they have moved. At a charge of +2 the state that counts is that search's, with opposed moments and no net spin, and lies 0.35 eV below the state with no net spin from which the search began, which is part of its gain on relaxing.", "With r²SCAN, VASP also relaxed the states that are stable or nearly so in a larger supercell, of 280 atoms whose images lie 13.0 Å apart, and corrected them likewise. That changed their energies by −0.35 eV at +1 and −0.54 eV at 0. One more state was run in that cell, but at a charge of +2, a carrier that was held in the first cell didn't stay localised there by our test, which can be too strict, so its energy is less sure. DD-RSH-CAM wasn't run in that cell, and its energies at those charges are given the same changes. A still larger cell might move a level by up to as much again, either way. Any other charge takes the change of the nearest one that was repeated without a trapped carrier. Where its own hole is spread and not trapped, that state takes the change of the one without it.", "As the Fermi level rises through the gap, the defect's charge goes from +1 to 0. (+1/0) lies 0.64 eV above the valence-band top and 5.90 eV below the conduction-band bottom. No negative state was found to be stable in the gap.", "Counting from the valence-band top, the study from r²SCAN's energies, in HSE06's gap of 5.8 eV, has (+1/0) at 0.60 eV. That puts (+1/0) 5.19 eV below HSE06's conduction-band bottom. That study's energy at a charge of +1 isn't plain r²SCAN's, whose self-interaction tends to spread a carrier. The trapped hole's energy is taken from its orbital, as calculated in the same structure without that carrier.", "At a charge of 0, it has 4 N at 1.96 Å, where B had 4 N at 1.56 Å. At a charge of +1, with one unpaired electron and 56% of the atoms' spin on two N, it has 4 N at 1.93 to 2.00 Å, where B had 4 N at 1.56 Å.", "The defect's own relaxation in DD-RSH-CAM gained 0.42 eV at +2, 0.02 eV at +1 and 0.01 eV at 0. With self-interaction taken out, the study in r²SCAN traps a hole 0.60 eV from the valence-band top, at a charge of +1. Methods can differ by half an eV or more on such a carrier, even on one structure.", "At a charge of +1 the defect can capture an electron from the conduction-band bottom, which frees 5.90 eV. The atoms then move, by 2.8 amu^½ Å in mass-weighted distance, and give 0.75 eV to phonons, so the emission peaks at 5.15 eV. Of that relaxation, 0.17 eV is the correction for the cell's size, mostly for the ions' polarisation beyond it. The motion and its forces are only those within the cell. By the forces that set off that motion, the phonons' mean energy is 96 meV. That makes the band 0.63 eV wide at half its height in the cold, and 0.64 eV at 300 K. The two states' parabolas cross 8.9 eV up, which is the classical barrier to capture without light. Any error in DD-RSH-CAM's gap passes into these energies. Stiff modes rule the phonons' mean energy, and far softer ones the atoms' motion, so that Huang–Rhys factor can't be trusted. This isn't the light of a transition within Er's own d or f shells, which wasn't calculated. This hybrid's light, as it's calculated here, wasn't checked against measurement."]}, "run_times": ["HSE06 single point, with a search for lower states, in our DFT code, 2 runs (128 atoms): 168 to 215 s each on 8 vCPUs (AMD EPYC, Intel Xeon).", "HSE06 relaxation, with a search for lower states, in our DFT code, 6 runs (128 atoms): 81 to 1,554 s each on 8 vCPUs (AMD EPYC, Intel Xeon).", "HSE06 band edges of the host in our DFT code (2 atoms): 5 s on 16 vCPUs (AMD EPYC).", "DD-RSH-CAM single point, with a search for lower states, in our DFT code, 2 runs (128 atoms): 112 to 271 s each on 8 vCPUs (AMD EPYC).", "DD-RSH-CAM relaxation, with a search for lower states, in our DFT code, 6 runs (128 atoms): 178 to 2,687 s each on 8 vCPUs (AMD EPYC, Intel Xeon).", "DD-RSH-CAM band edges of the host in our DFT code (2 atoms): 8 s on 16 vCPUs (AMD EPYC).", "HSE06 single point of a reference in our DFT code, 2 runs (2 to 12 atoms): 19 to 49 s each on 8 vCPUs (AMD EPYC).", "r²SCAN single point, with a search for lower states, in our DFT code, 3 runs (128 atoms): 38 to 76 s each on 8 vCPUs (AMD EPYC).", "r²SCAN single point of a reference in our DFT code, 2 runs (2 to 12 atoms): 3 to 5 s each on 8 vCPUs (AMD EPYC)."]}